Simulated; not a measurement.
{"formula": "CuScO2", "space_group": "R-3m", "property": "point defect", "of": {"defect": "Zr on Sc's site"}, "method": {"name": "HSE06 supercell at one k-point, with the atoms held where r²SCAN left them after a search in PBEsol, and corrected for its size", "program": "VASP 6.6.1, with our DFT code for the band gap and the permittivities, and pydefect 0.10.1 for the correction", "known_error": "Twenty donors' levels were 0.13 eV from measured ones on average, but the eight deeper than 0.1 eV were 0.3 off and the worst 1.2."}, "notes": ["Charges from +1 to −1 were calculated, in a supercell of 60 atoms whose images lie 9.6 Å apart. There, at one mean-value k-point, away from Γ, VASP relaxed eight defect structures with PBEsol, and then, with r²SCAN, the best at each charge that the defect held. A relaxation stops, often at its first step in the second functional, once it is predicted to gain under 4 meV more in the first or 8 meV in the second, and that gain is counted. One that runs out of steps may have up to 50 meV left. The size correction (after Kumagai and Oba) uses a static permittivity of 8.0 to 14.8 by axis.", "Where Zr has a partly filled d or f shell, its levels are less sure, since its structures and spins are r²SCAN's, and a hybrid too can misplace such a shell.", "Only the nearest neighbours are listed, so longer bonds may be left out.", "The remaining notes are on the crystal's structure and ground state.", "r²SCAN binds monovalent Cu in oxides too weakly against divalent Cu and the metal, by about 0.1 eV for each Cu atom in our test against measurement. So it makes Cu₂O unstable against CuO and Cu, though the real one is stable.", "r²SCAN puts Cu's and Ag's filled d levels too high, so such a compound's gap is typically 0.8 to 1.5 eV too narrow, and can close."], "caution": "Some of these results are doubtful; see the notes after them.", "structure": {"cell": {"a": 3.216, "c": 17.031}, "sites": [["Cu", "3a", 0, 0, 0], ["Sc", "3b", 0, 0, 0.5], ["O", "6c", 0, 0, 0.107]], "relaxed_in": "r²SCAN", "starting_structure": "a measured one from the Crystallography Open Database"}, "values": {"host_band_gap_eV": 3.6, "stable_charges": [1, -1], "transition_levels": [{"charges": "+1/-1", "above_valence_band_eV": 2.88, "below_conduction_band_eV": 0.72}]}, "ground_state": {"method": "r²SCAN", "program": "our DFT code", "energy_above_hull_meV_per_atom": 12, "magnetic_order": "none"}, "notes_on_the_results": {"notes": ["VASP then ran HSE06 on three of the defect's structures and on the perfect cell, with the atoms held. Those are the states that were stable in r²SCAN or might become so, and the hybrid hasn't tested any other charge. The valence-band top is the perfect cell's highest level, moved by r²SCAN's step from its k-point to the true top, and the gap of 3.6 eV is HSE06's by our DFT code.", "As the Fermi level rises through the gap, the defect's charge goes from +1 to −1. (+1/−1) lies 2.88 eV above the valence-band top and 0.72 eV below the conduction-band bottom. It takes more than one electron at once (negative U), and there the charge 0 lies 0.13 eV higher.", "Counting from the valence-band top, the study from r²SCAN's energies, in the same gap, has (+1/−1) at 2.70 eV.", "At a charge of +1, it has 6 O at 2.11 Å, where Sc had 6 O at 2.12 Å. At a charge of −1, it has 6 O at 2.10 to 2.25 Å, where Sc had 6 O at 2.12 Å, and lies 0.4 Å off the site.", "HSE06 often makes so wide a gap too narrow, by a few tenths of an eV or, in the widest, by over 2 eV, so levels may lie further from one edge or both than is given, and one just inside the true gap may be missed."]}, "run_times": {"this_property": ["Our DFT code, r²SCAN single point (4 atoms, 196 k-points): 3 s on 4 vCPUs (AMD EPYC).", "Our DFT code, HSE06 single point with band energies, 2 runs (4 atoms, 196 k-points): 7 s (bands at 1 k-point) and 23 s (bands at 3 k-points) on 16 vCPUs (AMD EPYC).", "Our DFT code, r²SCAN single point with band energies (4 atoms, 432 k-points, bands at 4 k-points): 3 s on 4 vCPUs (AMD EPYC).", "Our DFT code, r²SCAN DFPT Γ-point phonons, permittivity and Born charges with their ground state (4 atoms, 338 k-points, further k-points of its own for the field's response): 13 s on 4 vCPUs (AMD EPYC).", "pydefect, finite-size charge corrections, 9 runs: 2 to 3 s each on 4 vCPUs, summing to 21 s.", "Its runs, timed or not, include those on the perfect crystal, and the semilocal search for the defect's structures."]}}